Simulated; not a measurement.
{"formula": "BiCuOS", "space_group": "C222_1", "property": "effective masses", "method": {"name": "r²SCAN without spin–orbit coupling or phonons, as the bare bands' conductivity masses, averaged over each edge's carriers at 300 K", "program": "The DFT code and BoltzTraP2 26.3.1", "known_error": "Without spin–orbit coupling, masses in compounds of Tl, Pb, Bi, Po or At can be far off, and in our tests on two lead chalcogenides were about four times the measured ones or more."}, "notes": ["A carrier's mass is the harmonic mean over directions.", "The distance to the next band is the least at one k-point, among the states within 0.1 eV of the edge.", "Spin–orbit coupling on its heavy atoms can change the masses markedly.", "Coordinates of k are in the reciprocal axes of the conventional cell.", "The remaining notes are on the crystal's structure and ground state.", "r²SCAN puts Cu's and Ag's filled d levels too high, so such a compound's gap is typically 0.6 to 1.1 eV too narrow, and can close.", "With spin–orbit coupling a gap in r²SCAN is usually too narrow, so it needn't be nearer the real one than the gap without."], "caution": "Some of these results are doubtful; see the notes after them.", "structure": {"cell": {"a": 5.57, "b": 19.814, "c": 5.564}, "sites": [["Bi", "8c", 0.2442, 0.1871, 0.4975], ["Cu", "4a", 0.2203, 0, 0], ["Cu", "4b", 0, 0.4225, 0.25], ["O", "4b", 0, 0.2505, 0.25], ["O", "4b", 0, 0.7499, 0.25], ["S", "8c", 0.2323, 0.1072, 0.0135]], "relaxed_in": "r²SCAN", "starting_structure": "a calculated one from the Open Quantum Materials Database"}, "values": {"electron_mass_mₑ": 0.34, "electron_masses_by_direction_mₑ": {"along c": 0.23, "along a": 0.23, "along b": 4.7}, "electron_density_of_states_mass_mₑ": 0.66, "effective_density_of_conduction_states_at_300_K_per_cm3": 1.3e+19, "conduction_bottom_at": "near k = (0, 0.76, 0)", "distance_to_the_next_conduction_band_eV": 0.21, "hole_mass_mₑ": 1.7, "hole_masses_by_direction_mₑ": {"along c": 0.96, "along a": 1.4, "along b": 20}, "hole_density_of_states_mass_mₑ": 4.8, "effective_density_of_valence_states_at_300_K_per_cm3": 2.7e+20, "valence_top_at": "near k = (0.48, 0.07, 0.47)", "distance_to_the_next_valence_band_eV": 0.0}, "ground_state": {"method": "r²SCAN", "program": "dft", "energy_above_hull_meV_per_atom": 86, "magnetic_order": "none"}, "notes_on_the_results": {"notes": ["A check of the slopes at some points suggests that the interpolation makes the holes about 10% too heavy.", "The remaining notes are on the crystal's structure and ground state.", "The crystal's relaxation began in space group P2_1 with 16 atoms in the primitive cell, and ended within 0.03 Å of the higher symmetry of space group C222_1.", "The crystal lies 86 meV per atom above another structure of this formula, one from OQMD in space group P4/nmm."]}, "run_times": {"this_property": ["r²SCAN single point with band energies, 6 runs (16 atoms, 36 k-points): from 16 s (bands at 60 k-points) to 37 s (bands at 320 k-points) on 16 vCPUs (AMD EPYC), summing to 2.7 min.", "r²SCAN single point with band energies (16 atoms, 36 k-points, bands at 2 k-points): 19 s on 4 vCPUs (AMD EPYC).", "BoltzTraP2, band interpolation and Boltzmann transport (16 atoms, 4 bands, 596 irreducible k-points): 33 s on 4 vCPUs (AMD EPYC).", "Together these used 47 vCPU-minutes."]}}